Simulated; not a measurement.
{"what": "the Ga 2p XPS line, atom by atom", "series": ["the Ga 2p line in this stack, by the atom's bonds and depth, with typical atoms of the commonest and the most unlike bondings"], "stack": "amorphous SiO₂ on β-Ga₂O₃(010)", "model": "The clean cell has 280 atoms and is 12.2 × 11.6 Å in the plane. It repeats 12 Å of β-Ga₂O₃ and 13 Å of amorphous SiO₂, with no vacuum. The periodic stack has 12 Å of β-Ga₂O₃(010), at its own lattice, and 13 Å of amorphous SiO₂, with two abrupt interfaces and no hydrogen. The glass was melted and quenched between the crystal's faces, with springs to keep the crystal whole, on the learned potential NEP89, and then annealed on the learned potential PET-MAD, while a restraint kept the layers from polarising along the normal. This one was chosen from 10 that r²SCAN relaxed, by their energies, gaps, built-in fields and odd coordinations. r²SCAN aged it by keeping whichever of 350 local disturbances lowered it, and relaxed its atoms and its period. In r²SCAN the clean stack has filled states on the interfaces' O up to 0.9 eV over the crystal's valence edge, which can take a hole from a defect. It is one model of many possible local structures.", "method": "XPS binding energies by ΔSCF in VASP 6.6.1, with plane waves to 420 eV and PAW potentials, in the screened hybrid HSE06, the meta-GGA r²SCAN and the GGA PBEsol, each self-consistent. A binding energy is the total energy with one core electron taken from one atom, less the ground state's, with the atoms held. The valence electrons relax about the hole. The hole is spherical and has no spin, and the other core electrons are frozen, so there are no multiplets, spin–orbit splittings, satellites or widths. The structures were relaxed beforehand in our DFT code's HSE06. The runs have the one k-point (¼, ¼, ¼). The electron leaves the cell, and the hole's periodic images are removed by this study's own solution of Komsa and Pasquarello's model, with the layers' calculated optical permittivities. That leaves a lone hole at its nearest interface, with the thick layer on each side going on for ever, and with any layer of under 8.5 Å between them as it is. No layer has free carriers. The PAW files are Ga_d, O and Si_GW. VASP's warning from BRMIX comes once, as a charged cell's run starts from neutral atoms' densities, and is harmless there. Where mixing didn't settle, a run went on by direct minimisation, and any error from FEXCP is that first try's.", "known_errors": "Against measurements, this study's HSE06 values (r²SCAN's at metals) were off on average by 0.32 eV (28.4%) in 55 shifts of atoms at interfaces or defects (with the right sign in 50 of the 51 of 0.3 eV or more), 0.33 eV (12.1%) in 16 shifts between layers (with the right sign in 16 of the 16 of 0.3 eV or more) and 0.42 eV (42% of a typical shift of 1 eV) in 38 lines counted from another element's or from a metal's Fermi level. Our marks are 25% with nine right signs in ten for each of the first two groups, and 0.5 eV for the third. By those, the first misses. Without GeO₂'s values, whose miss led us to change Ge's PAW file, the first group was 0.29 eV (26.6%) off, and the first misses. 49 more measured values have no calculated one. A measured peak's assignment to a bonding is itself often inferred, and some were measured on another shell, as Ga's and Ge's 3d. Of the shifts in the first two groups, Ga's 6 were 0.39 eV (55%) off, too small. As a test of the frozen core, HSE06's shifts between gas molecules were set against all-electron ΔSCF in PySCF: Ga 2p was, on average over 2 shifts, 0.08 eV (5%) too large. In r²SCAN, a cell of twice the area moved six shifts in three clean stacks by up to 0.04 eV (4% of a shift of 1 eV), and a 4 × 4 mesh of k-points by up to 0.01. A shift between two layers includes this model's interface dipole. Its error can only be judged from the band offsets, which have the functional's own error too. In our DFT code's HSE06 its barrier for holes from β-Ga₂O₃ into amorphous SiO₂, as a mean over its interfaces, is 0.86 eV (86%) under the median of 3 laboratories' measurements, which span 0.8 eV.", "conventions": "A shift is positive where the binding energy is higher, and counts from a layer's mean line in the clean stack: Ga 2p from that of the β-Ga₂O₃. A mean line is that of the layer's regular inner atoms, with their mean initial state and the mean screening of up to three of them. A shift's initial-state part is that of the core's Kohn–Sham level in the ground state, and its final-state part is the rest, which comes from how the hole is screened. Each binding energy is calculated as a difference from the same line in a gas. A shift uses no measured value. The valence edge of β-Ga₂O₃ is its bulk's, at the layer's middle in the clean stack, in each functional's own bands, and a crystal's includes spin–orbit coupling. Its distance from this cell's last filled level is our DFT code's, with r²SCAN's for PBEsol. A measurement from the Fermi level is higher by that level's height over the edge. An IAO charge is an atom's charge in our DFT code's intrinsic atomic orbitals, in HSE06, without the hole. Atoms keep their numbers in the clean stack. A depth counts from the plane that divides two layers, which an interface's own atoms can lie on either side of. Interface 1 is β-Ga₂O₃(010) under amorphous SiO₂. Interface 2 is β-Ga₂O₃(010) over amorphous SiO₂.", "mean_lines": [{"line": "Ga 2p", "layer": "β-Ga₂O₃", "inner_atoms": 32, "of_which_a_hole_counts_in_the_mean": 3, "shift_eV": "the zero", "Ga 2p binding energy from the valence edge of β-Ga₂O₃, less that of gaseous GaCl₃ from the vacuum, eV": {"HSE06": -11.57, "r²SCAN": -10.77, "PBEsol": -10.48}, "standard_deviation_of_their_initial_state_shifts_in_PBEsol_eV": 0.16, "slope_of_the_layer's_initial_state_shifts_along_z_in_PBEsol_eV_per_nm": -0.21, "part of the line that is screening by the other layers, in the continuum model, eV": 0.05}], "atoms_with_a_hole": [{"atom": "Ga40", "place": "5.3 Å into the β-Ga₂O₃ from interface 1", "bonds_angstrom": {"O84": 1.827, "O91": 1.846, "O75": 1.849, "O85": 1.88}, "iao_charge": 1.15, "Ga 2p shift, eV": {"HSE06": 0.14, "r²SCAN": 0.15, "PBEsol": 0.16}, "parts_of_PBEsol's_shift_eV": {"initial_state": 0.15, "final_state": 0.01}}, {"atom": "Ga50", "place": "2.2 Å into the β-Ga₂O₃ from interface 1", "bonds_angstrom": {"O114": 1.892, "O146": 1.951, "O99": 1.957, "O132": 1.99, "O93": 2.035}, "iao_charge": 1.15, "Ga 2p shift, eV": {"HSE06": 0.5, "r²SCAN": 0.46, "PBEsol": 0.42}, "parts_of_PBEsol's_shift_eV": {"initial_state": 0.26, "final_state": 0.16}}, {"atom": "Ga57", "place": "0.6 Å into the β-Ga₂O₃ from interface 1", "bonds_angstrom": {"O238": 1.785, "O222": 1.8, "O276": 1.85, "O114": 1.861}, "iao_charge": 1.19, "Ga 2p shift, eV": {"HSE06": -0.07, "r²SCAN": -0.05, "PBEsol": -0.02}, "parts_of_PBEsol's_shift_eV": {"initial_state": -0.26, "final_state": 0.24}}, {"atom": "Ga61", "place": "at interface 1", "bonds_angstrom": {"O156": 1.765, "O146": 1.822, "O270": 1.876, "O157": 1.936}, "iao_charge": 1.19, "Ga 2p shift, eV": {"HSE06": 0.7, "r²SCAN": 0.69, "PBEsol": 0.66}, "parts_of_PBEsol's_shift_eV": {"initial_state": 0.48, "final_state": 0.18}}, {"atom": "Ga1", "place": "0.5 Å into the amorphous SiO₂ from interface 2", "bonds_angstrom": {"O219": 1.774, "O256": 1.899, "O224": 1.911, "O207": 2.008, "O234": 2.015}, "iao_charge": 1.18, "Ga 2p shift, eV": {"HSE06": 0.96, "r²SCAN": 0.93, "PBEsol": 0.87}, "parts_of_PBEsol's_shift_eV": {"initial_state": 0.55, "final_state": 0.32}}, {"atom": "Ga2", "place": "0.7 Å into the β-Ga₂O₃ from interface 2", "bonds_angstrom": {"O150": 1.827, "O249": 1.912, "O275": 1.939, "O235": 2.06, "O117": 2.117, "O131": 2.126}, "iao_charge": 1.15, "Ga 2p shift, eV": {"HSE06": -0.65, "r²SCAN": -0.65, "PBEsol": -0.6}, "parts_of_PBEsol's_shift_eV": {"initial_state": -0.94, "final_state": 0.34}}, {"atom": "Ga12", "place": "2.2 Å into the β-Ga₂O₃ from interface 2", "bonds_angstrom": {"O140": 1.819, "O102": 1.93, "O143": 2.023, "O119": 2.028, "O135": 2.062, "O107": 2.184}, "iao_charge": 1.14, "Ga 2p shift, eV": {"HSE06": 0.11, "r²SCAN": 0.08, "PBEsol": 0.06}, "parts_of_PBEsol's_shift_eV": {"initial_state": -0.16, "final_state": 0.22}}, {"atom": "Ga26", "place": "5.4 Å into the β-Ga₂O₃ from interface 2", "bonds_angstrom": {"O78": 1.93, "O76": 1.934, "O101": 1.949, "O71": 1.979, "O68": 2.001, "O112": 2.18}, "iao_charge": 1.13, "Ga 2p shift, eV": {"HSE06": 0.12, "r²SCAN": 0.1, "PBEsol": 0.09}, "parts_of_PBEsol's_shift_eV": {"initial_state": -0.04, "final_state": 0.13}}, {"atom": "Ga31", "place": "5.4 Å into the β-Ga₂O₃ from interface 2", "bonds_angstrom": {"O97": 1.827, "O80": 1.833, "O70": 1.844, "O81": 1.871}, "iao_charge": 1.14, "Ga 2p shift, eV": {"HSE06": -0.09, "r²SCAN": -0.07, "PBEsol": -0.06}, "parts_of_PBEsol's_shift_eV": {"initial_state": -0.06, "final_state": 0.0}}, {"atom": "Ga25", "place": "5.4 Å into the β-Ga₂O₃ from interface 2", "bonds_angstrom": {"O98": 1.829, "O83": 1.833, "O72": 1.838, "O71": 1.855}, "iao_charge": 1.15, "Ga 2p shift, eV": {"HSE06": 0.01, "r²SCAN": 0.03, "PBEsol": 0.04}, "parts_of_PBEsol's_shift_eV": {"initial_state": 0.04, "final_state": 0.0}}], "agreement_of_the_functionals_on_those_shifts": {"margin": 0.1, "all methods": {"on_each_atom's_sign": {"agree": 5, "disagree": 0, "too_close_to_tell": 5}, "on_each_pair's_order": {"agree": 36, "disagree": 0, "too_close_to_tell": 9}}, "r²SCAN against HSE06": {"on_each_atom's_sign": {"agree": 5, "disagree": 0, "too_close_to_tell": 5}, "on_each_pair's_order": {"agree": 37, "disagree": 0, "too_close_to_tell": 8}, "mean_difference": -0.006, "mean_absolute_difference_as_percent_of_the_mean_size": 6.0, "mean_absolute_difference_in_changes_between_atoms_as_percent_of_their_mean_size": 5.3}, "PBEsol against HSE06": {"on_each_atom's_sign": {"agree": 5, "disagree": 0, "too_close_to_tell": 5}, "on_each_pair's_order": {"agree": 36, "disagree": 0, "too_close_to_tell": 9}, "mean_difference": -0.011, "mean_absolute_difference_as_percent_of_the_mean_size": 14.0, "mean_absolute_difference_in_changes_between_atoms_as_percent_of_their_mean_size": 12.2}}, "PBEsol's initial-state shifts of all the Ga atoms, with no hole": [{"layer": "β-Ga₂O₃", "bonded_to": "four O", "atoms": 32, "mean_eV": 0.13, "range_eV": [-0.63, 0.73]}, {"layer": "β-Ga₂O₃", "bonded_to": "five O", "atoms": 12, "mean_eV": 0.11, "range_eV": [-0.4, 0.61]}, {"layer": "β-Ga₂O₃", "bonded_to": "six O", "atoms": 20, "mean_eV": -0.19, "range_eV": [-0.94, 0.02]}], "median minutes for one hole on 32 CPUs, with each functional starting from the last one's orbitals": {"PBEsol": 6.8, "r²SCAN": 7.2, "HSE06": 57.7}, "run_times": ["single points of the ground state in VASP, in PBEsol, then r²SCAN, then HSE06 (280 atoms): 6,318 s on 32 vCPUs (Intel Xeon).", "single points with a core hole in VASP, in PBEsol, then r²SCAN, then HSE06, 10 runs (280 atoms): 3,515 to 4,799 s each on 32 vCPUs (AMD EPYC, Intel Xeon)."]}